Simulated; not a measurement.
{"material": "amorphous Al₀.₇Ga₀.₃O₁.₅ on Ge", "family": "amorphous insulators on silicon, germanium and other cubic channels", "design": {"channel": "Ge", "host": "Al", "guest": "Ga", "share": 0.3, "nitrogen": 0}, "what": "one periodic stack of amorphous Al₀.₇Ga₀.₃O₁.₅ and Ge(001), with two interfaces", "formula": "Al42Ga18Ge88O106", "method": "A stack is periodic, with two abrupt interfaces on Ge(001), and has no native oxide, interlayer, hydrogen or fixed charge. The insulator has just enough extra anions to take the electrons of the faces' cut bonds. The insulator was melted and quenched between the faces by the learned potential PET-MAD, with every mass set to 25 u, under restraints that keep the channel whole, its back bonds free of anions, the anions apart and the film unpolarised. Then r²SCAN relaxed it for up to about eight steps at one k-point, with the channel's inner planes held, and lined up the two sides by the potentials at their atoms. The insulator's edges are medians over 6 cells of the glass alone, which PET-MAD quenched and r²SCAN relaxed. They are from PBE0 with 1/ε∞ of exact exchange, in one snapshot of PET-MAD's zero-point and 300 K vibrations. The channel's edges are HSE06's at r²SCAN's lattice, with the valence edge raised as spin–orbit coupling raises r²SCAN's. The code is our DFT code, but for the channel's lattice and spin–orbit shift and the glass's ε∞, which are VASP's.", "check_against_measurements": {"summary": "This method failed its check, against internal photoemission from one group on 12 channels and photoemission from seven groups on silicon. Between channels, a change in the insulator's conduction edge over the channel's valence edge was 0.68 eV off (root mean square), where 0.5 was allowed and predicting no change gives 0.70. A change of insulator was 0.69 eV off for electrons, against 0.64, and 0.87 for holes, against 0.92. Without silica, both were about twice as far off as predicting no change. Against internal photoemission, the conduction edges of insulators other than silica lay 0.5 eV too low on silicon, on average, and 0.5 eV too high on germanium. Barriers for holes were 0.7 eV too high on average, and Al₂O₃'s and HfO₂'s on silicon 0.9 to 2.3 eV too high. Nine of the alloy channels weren't compared, SiGe among them. The channel's gap, which the barrier for electrons subtracts, is unchecked, as are the density, the permittivity and the bonds.", "properties": {}}, "caveats": ["The potential feels no long-range field, and it sets where the ions near the interface end up, and so the interface's dipole. Melting eight pairs again in r²SCAN moved their mean barriers by up to 0.7 eV, and the standard errors leave that out.", "A stack has a gap if r²SCAN gives it over 0.3 eV at its one k-point. The others are averaged in, and the mean is unsound if they are the majority.", "By our own rule, a cell is partly crystallised if its cations' strongest Bragg peak is over half a perfect crystal's. Glassy ones have 0.15 to 0.4 of it, and some lie between.", "The hybrid's gaps of these glasses can miss those of real films by about 2 eV either way. Silica's is 9.9 eV against a measured 8.9 (Afanas'ev and Stesmans, 2000)."], "against_photoemission": "This very pair wasn't compared. In the check's Al₂O₃ on Ge, the insulator's conduction edge over the channel's valence edge is 0.58 eV above one group's measured value, and the barrier for holes is 0.48 eV above what follows from that group's gap of the insulator. This design may miss by another amount.", "this_stack": {"electron_barrier_ev": 1.645, "hole_barrier_ev": 3.946, "r2scan_gap_at_one_k_point_ev": 0.678}, "mean_of_all_stacks": {"electron_barrier_ev": 1.728, "hole_barrier_ev": 3.863, "percent_with_a_gap": 100.0}, "partly_crystallised": false, "strongest_bragg_peak_of_the_cations": 0.175, "mean_atom_of_the_channel_faces": {"bonds_to_insulator_anions": 2.125, "bonds_to_insulator_cations": 0.062, "bonds_along_the_face": 0.0, "share_with_under_four_bonds": 0.0}, "largest_force_left_ev_angstrom": 0.095, "quench_ps": 13.8, "structure_from_learned_potential": {"lattice_angstrom": [[11.361, 0.0, 0.0], [0.0, 11.361, 0.0], [0.0, 0.0, 31.466]], "sites_fractional": [["Ge", 0.0357, 0.0352, 0.4553], ["Ge", 0.2729, 0.2716, 0.4629], ["Ge", 0.9486, 0.4616, 0.4585], ["Ge", 0.2624, 0.7673, 0.4518], ["Ge", 0.4648, 0.9818, 0.4596], ["Ge", 0.7504, 0.2569, 0.4392], ["Ge", 0.4778, 0.4952, 0.4524], ["Ge", 0.7784, 0.7599, 0.4414], ["Ge", 0.1226, 0.3759, 0.4157], ["Ge", 0.3733, 0.1332, 0.4115], ["Ge", 0.1275, 0.8837, 0.4084], ["Ge", 0.3725, 0.6319, 0.406], ["Ge", 0.6173, 0.3877, 0.4039], ["Ge", 0.8878, 0.126, 0.405], ["Ge", 0.6197, 0.8805, 0.4106], ["Ge", 0.8851, 0.6132, 0.4031], ["Ge", 0.009, 0.2556, 0.3624], ["Ge", 0.2525, 0.0054, 0.363], ["Ge", 0.0064, 0.7523, 0.3621], ["Ge", 0.2447, 0.5002, 0.3647], ["Ge", 0.4992, 0.2504, 0.3624], ["Ge", 0.7506, 0.0007, 0.3633], ["Ge", 0.5022, 0.7532, 0.3624], ["Ge", 0.7493, 0.5018, 0.3595], ["Ge", 0.125, 0.125, 0.3159], ["Ge", 0.375, 0.375, 0.3159], ["Ge", 0.125, 0.625, 0.3159], ["Ge", 0.375, 0.875, 0.3159], ["Ge", 0.625, 0.125, 0.3159], ["Ge", 0.875, 0.375, 0.3159], ["Ge", 0.625, 0.625, 0.3159], ["Ge", 0.875, 0.875, 0.3159], ["Ge", 0.0, 0.0, 0.2708], ["Ge", 0.25, 0.25, 0.2708], ["Ge", 0.0, 0.5, 0.2708], ["Ge", 0.25, 0.75, 0.2708], ["Ge", 0.5, 0.0, 0.2708], ["Ge", 0.75, 0.25, 0.2708], ["Ge", 0.5, 0.5, 0.2708], ["Ge", 0.75, 0.75, 0.2708], ["Ge", 0.125, 0.375, 0.2257], ["Ge", 0.375, 0.125, 0.2257], ["Ge", 0.125, 0.875, 0.2257], ["Ge", 0.375, 0.625, 0.2257], ["Ge", 0.625, 0.375, 0.2257], ["Ge", 0.875, 0.125, 0.2257], ["Ge", 0.625, 0.875, 0.2257], ["Ge", 0.875, 0.625, 0.2257], ["Ge", 0.0, 0.25, 0.1805], ["Ge", 0.25, 0.0, 0.1805], ["Ge", 0.0, 0.75, 0.1805], ["Ge", 0.25, 0.5, 0.1805], ["Ge", 0.5, 0.25, 0.1805], ["Ge", 0.75, 0.0, 0.1805], ["Ge", 0.5, 0.75, 0.1805], ["Ge", 0.75, 0.5, 0.1805], ["Ge", 0.125, 0.125, 0.1354], ["Ge", 0.375, 0.375, 0.1354], ["Ge", 0.125, 0.625, 0.1354], ["Ge", 0.375, 0.875, 0.1354], ["Ge", 0.625, 0.125, 0.1354], ["Ge", 0.875, 0.375, 0.1354], ["Ge", 0.625, 0.625, 0.1354], ["Ge", 0.875, 0.875, 0.1354], ["Ge", 0.0038, 0.9982, 0.0919], ["Ge", 0.264, 0.2334, 0.0891], ["Ge", 0.0033, 0.5029, 0.0925], ["Ge", 0.2515, 0.7506, 0.088], ["Ge", 0.5037, 0.0022, 0.0884], ["Ge", 0.7532, 0.2446, 0.09], ["Ge", 0.501, 0.5038, 0.09], ["Ge", 0.7553, 0.746, 0.0895], ["Ge", 0.1362, 0.3744, 0.0557], ["Ge", 0.3932, 0.1164, 0.0348], ["Ge", 0.128, 0.8841, 0.0444], ["Ge", 0.39, 0.6376, 0.0423], ["Ge", 0.6232, 0.3696, 0.0479], ["Ge", 0.8894, 0.1235, 0.0467], ["Ge", 0.6371, 0.8809, 0.0462], ["Ge", 0.8872, 0.6255, 0.0438], ["Ge", 0.0074, 0.2682, 0.0075], ["Ge", 0.2727, 0.9625, 0.9931], ["Ge", 0.9825, 0.7837, 0.9982], ["Ge", 0.2697, 0.4858, 0.0111], ["Ge", 0.4928, 0.2903, 0.9914], ["Ge", 0.7705, 0.9975, 0.0021], ["Ge", 0.5468, 0.7405, 0.9974], ["Ge", 0.7746, 0.4713, 0.0081], ["O", 0.6559, 0.1557, 0.4642], ["Al", 0.3992, 0.6715, 0.6584], ["Ga", 0.4074, 0.922, 0.6614], ["O", 0.2482, 0.0655, 0.9536], ["O", 0.5529, 0.3796, 0.8519], ["O", 0.0126, 0.3073, 0.8554], ["Al", 0.318, 0.1404, 0.7969], ["O", 0.5493, 0.0102, 0.6755], ["O", 0.7002, 0.9372, 0.6111], ["O", 0.1825, 0.4609, 0.8246], ["O", 0.5633, 0.3168, 0.943], ["O", 0.6084, 0.8931, 0.75], ["O", 0.0403, 0.6074, 0.6818], ["Al", 0.5735, 0.7531, 0.7236], ["Al", 0.6213, 0.0584, 0.6282], ["Ga", 0.8338, 0.1571, 0.6854], ["Al", 0.6271, 0.8235, 0.8039], ["Al", 0.6076, 0.4151, 0.903], ["O", 0.378, 0.3896, 0.471], ["Al", 0.9254, 0.571, 0.6435], ["Al", 0.2123, 0.8594, 0.5988], ["O", 0.133, 0.2126, 0.7815], ["O", 0.3396, 0.3381, 0.6081], ["Al", 0.0001, 0.2919, 0.6135], ["O", 0.149, 0.1322, 0.4763], ["O", 0.9784, 0.1663, 0.6477], ["Al", 0.6519, 0.0103, 0.7175], ["Ga", 0.1561, 0.1311, 0.5366], ["O", 0.9853, 0.4627, 0.9245], ["Ga", 0.994, 0.6175, 0.9062], ["O", 0.4604, 0.3996, 0.7599], ["O", 0.9843, 0.4259, 0.7789], ["O", 0.9976, 0.0141, 0.5118], ["O", 0.5891, 0.219, 0.7957], ["Al", 0.502, 0.6971, 0.8963], ["O", 0.774, 0.7788, 0.8148], ["Ga", 0.6371, 0.5337, 0.6112], ["O", 0.0406, 0.4214, 0.6421], ["O", 0.759, 0.4843, 0.9517], ["O", 0.1058, 0.2523, 0.5744], ["O", 0.6952, 0.3969, 0.7267], ["Ga", 0.575, 0.2788, 0.7367], ["O", 0.2784, 0.823, 0.9668], ["Ga", 0.7031, 0.5519, 0.704], ["O", 0.8962, 0.7448, 0.6384], ["Al", 0.0771, 0.0664, 0.7831], ["Ga", 0.2439, 0.3665, 0.5642], ["Al", 0.18, 0.31, 0.8493], ["O", 0.71, 0.7273, 0.6992], ["O", 0.5351, 0.5805, 0.7003], ["O", 0.4245, 0.0365, 0.8278], ["O", 0.6729, 0.9705, 0.8216], ["Ga", 0.4094, 0.0442, 0.5679], ["Al", 0.4113, 0.5117, 0.725], ["O", 0.7966, 0.9857, 0.694], ["Al", 0.4324, 0.6714, 0.8065], ["Al", 0.997, 0.1533, 0.8755], ["Al", 0.9356, 0.8919, 0.9151], ["O", 0.3416, 0.6127, 0.7596], ["Al", 0.7012, 0.6306, 0.939], ["O", 0.2501, 0.9036, 0.8838], ["O", 0.3686, 0.3844, 0.9869], ["O", 0.561, 0.695, 0.7756], ["O", 0.5228, 0.562, 0.4999], ["Ga", 0.1587, 0.4925, 0.6744], ["O", 0.3865, 0.1502, 0.7486], ["O", 0.9257, 0.5672, 0.849], ["O", 0.6541, 0.1631, 0.8686], ["O", 0.4635, 0.2723, 0.6826], ["Al", 0.8533, 0.7035, 0.8524], ["O", 0.2095, 0.5187, 0.5592], ["Al", 0.9555, 0.7417, 0.5868], ["O", 0.2168, 0.8234, 0.7232], ["Al", 0.9228, 0.4157, 0.8315], ["O", 0.0306, 0.0151, 0.9096], ["Al", 0.9747, 0.6517, 0.7307], ["Ga", 0.0851, 0.8795, 0.7017], ["O", 0.5037, 0.6373, 0.6155], ["O", 0.1608, 0.1603, 0.8724], ["O", 0.7509, 0.6766, 0.4868], ["O", 0.2151, 0.0134, 0.8026], ["O", 0.5209, 0.7666, 0.8467], ["Al", 0.6455, 0.6285, 0.5202], ["O", 0.7182, 0.5372, 0.5587], ["O", 0.9176, 0.2721, 0.7214], ["O", 0.8614, 0.8204, 0.5539], ["O", 0.7952, 0.3574, 0.8049], ["O", 0.9611, 0.5064, 0.5111], ["Al", 0.7122, 0.8686, 0.564], ["O", 0.1815, 0.6888, 0.489], ["O", 0.0924, 0.2697, 0.9612], ["O", 0.8746, 0.3439, 0.9887], ["Al", 0.8579, 0.364, 0.928], ["O", 0.8844, 0.8642, 0.4596], ["O", 0.3145, 0.7646, 0.5577], ["Ga", 0.8367, 0.9409, 0.8366], ["O", 0.228, 0.3978, 0.8967], ["O", 0.3541, 0.6679, 0.904], ["Ga", 0.1234, 0.0863, 0.6663], ["Al", 0.4335, 0.3903, 0.8165], ["Al", 0.2344, 0.7252, 0.7623], ["O", 0.9424, 0.5861, 0.5881], ["O", 0.307, 0.0488, 0.6668], ["O", 0.6715, 0.6419, 0.9954], ["O", 0.5894, 0.5695, 0.9057], ["O", 0.853, 0.5532, 0.7334], ["O", 0.8385, 0.3519, 0.4722], ["Al", 0.2022, 0.6626, 0.543], ["O", 0.5701, 0.7671, 0.9411], ["Al", 0.8768, 0.9195, 0.5106], ["O", 0.6891, 0.1591, 0.7239], ["Al", 0.238, 0.767, 0.9158], ["Al", 0.8423, 0.3921, 0.7508], ["O", 0.0239, 0.7645, 0.9427], ["O", 0.174, 0.5257, 0.9702], ["Ga", 0.8248, 0.8303, 0.6804], ["O", 0.0626, 0.0315, 0.7264], ["Al", 0.8711, 0.4846, 0.5549], ["O", 0.1461, 0.6553, 0.8889], ["Al", 0.6483, 0.1035, 0.5152], ["O", 0.462, 0.9177, 0.6008], ["O", 0.4554, 0.7882, 0.6911], ["O", 0.1896, 0.2234, 0.6894], ["Al", 0.1833, 0.037, 0.9053], ["Al", 0.5744, 0.0882, 0.8271], ["O", 0.688, 0.2026, 0.5519], ["O", 0.1039, 0.7641, 0.5753], ["Al", 0.6804, 0.2976, 0.8366], ["O", 0.9494, 0.8022, 0.7208], ["O", 0.3276, 0.2763, 0.826], ["O", 0.7538, 0.3753, 0.8844], ["O", 0.3043, 0.7881, 0.6376], ["O", 0.1077, 0.9322, 0.6442], ["O", 0.876, 0.8947, 0.9752], ["O", 0.3155, 0.546, 0.6776], ["Al", 0.1283, 0.406, 0.9386], ["O", 0.2762, 0.2494, 0.5216], ["O", 0.0965, 0.6455, 0.7674], ["Al", 0.3438, 0.1759, 0.6973], ["O", 0.7678, 0.5331, 0.649], ["O", 0.6066, 0.7588, 0.5502], ["O", 0.8661, 0.3504, 0.588], ["O", 0.3627, 0.8722, 0.4765], ["O", 0.7285, 0.1764, 0.6385], ["O", 0.8063, 0.9678, 0.895], ["O", 0.6029, 0.3741, 0.6127], ["O", 0.6902, 0.0806, 0.9656], ["O", 0.5, 0.1438, 0.6034], ["O", 0.8196, 0.6848, 0.9085], ["Al", 0.4724, 0.2897, 0.6257], ["Al", 0.3119, 0.9218, 0.8318], ["Ga", 0.2624, 0.5451, 0.871], ["O", 0.957, 0.0588, 0.8231], ["Ga", 0.7468, 0.1108, 0.9124], ["Ga", 0.0834, 0.2798, 0.731], ["O", 0.3124, 0.7813, 0.8078], ["O", 0.7313, 0.9714, 0.5213], ["O", 0.4968, 0.0428, 0.5157], ["O", 0.2449, 0.0144, 0.5686], ["Al", 0.1214, 0.4939, 0.7768], ["O", 0.1664, 0.4255, 0.7288], ["Al", 0.7249, 0.2789, 0.5957], ["O", 0.9491, 0.8238, 0.8627], ["O", 0.8819, 0.2057, 0.9133], ["O", 0.3991, 0.5395, 0.8358], ["Ga", 0.462, 0.7645, 0.5778]]}, "structure_after_r2scan": {"lattice_angstrom": [[11.361, 0.0, 0.0], [0.0, 11.361, 0.0], [0.0, 0.0, 31.466]], "sites_fractional": [["Ge", 0.0247, 0.0288, 0.4521], ["Ge", 0.2653, 0.2678, 0.4598], ["Ge", 0.9424, 0.4611, 0.4565], ["Ge", 0.2547, 0.7618, 0.4487], ["Ge", 0.4557, 0.9764, 0.457], ["Ge", 0.7453, 0.2541, 0.4375], ["Ge", 0.4711, 0.4901, 0.4494], ["Ge", 0.7716, 0.76, 0.4407], ["Ge", 0.1166, 0.3749, 0.4157], ["Ge", 0.3683, 0.1302, 0.4108], ["Ge", 0.1219, 0.8806, 0.4071], ["Ge", 0.368, 0.6283, 0.4043], ["Ge", 0.6135, 0.3848, 0.4029], ["Ge", 0.8819, 0.1254, 0.4033], ["Ge", 0.6148, 0.8799, 0.4104], ["Ge", 0.8787, 0.614, 0.4025], ["Ge", 0.0071, 0.2542, 0.3616], ["Ge", 0.2496, 0.0028, 0.362], ["Ge", 0.0033, 0.7496, 0.361], ["Ge", 0.241, 0.4967, 0.3633], ["Ge", 0.496, 0.247, 0.3614], ["Ge", 0.7472, 0.998, 0.3624], ["Ge", 0.5, 0.7507, 0.3616], ["Ge", 0.7463, 0.4996, 0.3587], ["Ge", 0.125, 0.125, 0.3159], ["Ge", 0.375, 0.375, 0.3159], ["Ge", 0.125, 0.625, 0.3159], ["Ge", 0.375, 0.875, 0.3159], ["Ge", 0.625, 0.125, 0.3159], ["Ge", 0.875, 0.375, 0.3159], ["Ge", 0.625, 0.625, 0.3159], ["Ge", 0.875, 0.875, 0.3159], ["Ge", 0.0, 0.0, 0.2708], ["Ge", 0.25, 0.25, 0.2708], ["Ge", 0.0, 0.5, 0.2708], ["Ge", 0.25, 0.75, 0.2708], ["Ge", 0.5, 0.0, 0.2708], ["Ge", 0.75, 0.25, 0.2708], ["Ge", 0.5, 0.5, 0.2708], ["Ge", 0.75, 0.75, 0.2708], ["Ge", 0.125, 0.375, 0.2257], ["Ge", 0.375, 0.125, 0.2257], ["Ge", 0.125, 0.875, 0.2257], ["Ge", 0.375, 0.625, 0.2257], ["Ge", 0.625, 0.375, 0.2257], ["Ge", 0.875, 0.125, 0.2257], ["Ge", 0.625, 0.875, 0.2257], ["Ge", 0.875, 0.625, 0.2257], ["Ge", 0.0, 0.25, 0.1805], ["Ge", 0.25, 0.0, 0.1805], ["Ge", 0.0, 0.75, 0.1805], ["Ge", 0.25, 0.5, 0.1805], ["Ge", 0.5, 0.25, 0.1805], ["Ge", 0.75, 0.0, 0.1805], ["Ge", 0.5, 0.75, 0.1805], ["Ge", 0.75, 0.5, 0.1805], ["Ge", 0.125, 0.125, 0.1354], ["Ge", 0.375, 0.375, 0.1354], ["Ge", 0.125, 0.625, 0.1354], ["Ge", 0.375, 0.875, 0.1354], ["Ge", 0.625, 0.125, 0.1354], ["Ge", 0.875, 0.375, 0.1354], ["Ge", 0.625, 0.625, 0.1354], ["Ge", 0.875, 0.875, 0.1354], ["Ge", 0.0013, 0.9994, 0.0914], ["Ge", 0.2601, 0.2346, 0.0886], ["Ge", 0.0016, 0.5039, 0.0918], ["Ge", 0.2485, 0.7521, 0.0879], ["Ge", 0.5012, 0.0037, 0.0881], ["Ge", 0.7505, 0.246, 0.0897], ["Ge", 0.4984, 0.5043, 0.0898], ["Ge", 0.754, 0.745, 0.0889], ["Ge", 0.13, 0.373, 0.0539], ["Ge", 0.3862, 0.1143, 0.0332], ["Ge", 0.1211, 0.8815, 0.0432], ["Ge", 0.3812, 0.6344, 0.0415], ["Ge", 0.6173, 0.369, 0.0468], ["Ge", 0.8827, 0.1221, 0.0453], ["Ge", 0.6313, 0.8779, 0.0458], ["Ge", 0.8819, 0.6221, 0.0413], ["Ge", 0.9956, 0.2696, 0.0063], ["Ge", 0.2602, 0.9612, 0.9909], ["Ge", 0.9753, 0.7828, 0.9962], ["Ge", 0.2622, 0.484, 0.0087], ["Ge", 0.4849, 0.2907, 0.9903], ["Ge", 0.7623, 0.9938, 0.0014], ["Ge", 0.537, 0.7381, 0.9974], ["Ge", 0.7625, 0.4722, 0.0056], ["O", 0.6506, 0.1518, 0.4621], ["Al", 0.3812, 0.6619, 0.6561], ["Ga", 0.3885, 0.914, 0.6588], ["O", 0.2333, 0.0628, 0.951], ["O", 0.535, 0.3738, 0.8512], ["O", 0.9916, 0.3017, 0.8534], ["Al", 0.2868, 0.1355, 0.794], ["O", 0.5304, 0.0034, 0.6728], ["O", 0.6813, 0.936, 0.6074], ["O", 0.1616, 0.455, 0.8227], ["O", 0.5572, 0.3131, 0.9417], ["O", 0.5886, 0.885, 0.7475], ["O", 0.024, 0.6019, 0.6781], ["Al", 0.5534, 0.7441, 0.7215], ["Al", 0.6026, 0.0541, 0.6261], ["Ga", 0.8139, 0.149, 0.6835], ["Al", 0.6046, 0.8178, 0.8021], ["Al", 0.5978, 0.4129, 0.9014], ["O", 0.3735, 0.3823, 0.468], ["Al", 0.9078, 0.5578, 0.6412], ["Al", 0.1985, 0.8505, 0.5946], ["O", 0.1146, 0.2007, 0.7781], ["O", 0.3194, 0.3295, 0.6059], ["Al", 0.9824, 0.2834, 0.6104], ["O", 0.1412, 0.1234, 0.4715], ["O", 0.9592, 0.1579, 0.6444], ["Al", 0.6313, 0.0026, 0.7154], ["Ga", 0.1379, 0.1223, 0.5322], ["O", 0.9707, 0.4601, 0.9227], ["Ga", 0.9762, 0.6139, 0.9039], ["O", 0.4416, 0.3928, 0.7582], ["O", 0.9581, 0.4184, 0.779], ["O", 0.9891, 0.015, 0.5103], ["O", 0.5638, 0.2128, 0.7943], ["Al", 0.4833, 0.6929, 0.895], ["O", 0.7509, 0.7732, 0.8137], ["Ga", 0.6187, 0.5258, 0.6077], ["O", 0.019, 0.4134, 0.6398], ["O", 0.7422, 0.4798, 0.9486], ["O", 0.0878, 0.2444, 0.571], ["O", 0.676, 0.3892, 0.7237], ["Ga", 0.5558, 0.2719, 0.735], ["O", 0.2667, 0.8219, 0.9643], ["Ga", 0.6843, 0.5434, 0.7008], ["O", 0.875, 0.7367, 0.6364], ["Al", 0.053, 0.0564, 0.7804], ["Ga", 0.2252, 0.3578, 0.5616], ["Al", 0.1601, 0.3069, 0.8487], ["O", 0.6906, 0.7178, 0.6974], ["O", 0.5151, 0.5731, 0.6981], ["O", 0.3988, 0.0306, 0.8258], ["O", 0.6488, 0.9652, 0.8196], ["Ga", 0.3938, 0.0375, 0.5647], ["Al", 0.392, 0.5047, 0.7234], ["O", 0.7754, 0.978, 0.6913], ["Al", 0.4114, 0.665, 0.8049], ["Al", 0.9776, 0.1484, 0.8737], ["Al", 0.9187, 0.8871, 0.9132], ["O", 0.3226, 0.6066, 0.7573], ["Al", 0.6843, 0.629, 0.9372], ["O", 0.2273, 0.8981, 0.8818], ["O", 0.3611, 0.3841, 0.9835], ["O", 0.5394, 0.6888, 0.7738], ["O", 0.5125, 0.5613, 0.4965], ["Ga", 0.1392, 0.4836, 0.6726], ["O", 0.3597, 0.1423, 0.7463], ["O", 0.9025, 0.5618, 0.8472], ["O", 0.6351, 0.1565, 0.8667], ["O", 0.4445, 0.2634, 0.6801], ["Al", 0.833, 0.6992, 0.8509], ["O", 0.1939, 0.5107, 0.5558], ["Al", 0.9401, 0.7352, 0.5859], ["O", 0.1968, 0.8133, 0.7205], ["Al", 0.8925, 0.4075, 0.8316], ["O", 0.0118, 0.0119, 0.9073], ["Al", 0.9572, 0.6437, 0.727], ["Ga", 0.0667, 0.8714, 0.6986], ["O", 0.4856, 0.6285, 0.6125], ["O", 0.1415, 0.1556, 0.8699], ["O", 0.7415, 0.6773, 0.486], ["O", 0.1899, 0.0027, 0.8], ["O", 0.4994, 0.7614, 0.8449], ["Al", 0.6337, 0.6265, 0.5179], ["O", 0.7031, 0.5308, 0.5556], ["O", 0.8981, 0.2641, 0.7188], ["O", 0.8496, 0.8191, 0.5531], ["O", 0.7702, 0.3472, 0.8016], ["O", 0.9497, 0.5063, 0.5093], ["Al", 0.6987, 0.8648, 0.5612], ["O", 0.1715, 0.6814, 0.4852], ["O", 0.076, 0.2685, 0.9589], ["O", 0.8612, 0.3426, 0.9867], ["Al", 0.8436, 0.3598, 0.9265], ["O", 0.8794, 0.8637, 0.4591], ["O", 0.2988, 0.7569, 0.5543], ["Ga", 0.8133, 0.9358, 0.835], ["O", 0.2105, 0.3937, 0.8949], ["O", 0.3349, 0.6637, 0.9019], ["Ga", 0.1031, 0.0781, 0.663], ["Al", 0.4152, 0.3818, 0.8151], ["Al", 0.2134, 0.7163, 0.7603], ["O", 0.9258, 0.5797, 0.5863], ["O", 0.2877, 0.0407, 0.6639], ["O", 0.6573, 0.6347, 0.9935], ["O", 0.5755, 0.5671, 0.9024], ["O", 0.8376, 0.5425, 0.7283], ["O", 0.8337, 0.3499, 0.47], ["Al", 0.1863, 0.6547, 0.5394], ["O", 0.5556, 0.7597, 0.94], ["Al", 0.8685, 0.9185, 0.5102], ["O", 0.6683, 0.1512, 0.7222], ["Al", 0.217, 0.7621, 0.9148], ["Al", 0.8227, 0.384, 0.7485], ["O", 0.0164, 0.7642, 0.9403], ["O", 0.1648, 0.5243, 0.9679], ["Ga", 0.8051, 0.8217, 0.6787], ["O", 0.0407, 0.023, 0.7232], ["Al", 0.8566, 0.4793, 0.5521], ["O", 0.127, 0.6504, 0.8856], ["Al", 0.6367, 0.0981, 0.5127], ["O", 0.4421, 0.9107, 0.5981], ["O", 0.4381, 0.7803, 0.6879], ["O", 0.1695, 0.2157, 0.686], ["Al", 0.1648, 0.0333, 0.9035], ["Al", 0.5488, 0.0821, 0.8259], ["O", 0.674, 0.1958, 0.5499], ["O", 0.0878, 0.7561, 0.5718], ["Al", 0.6587, 0.2892, 0.8344], ["O", 0.9306, 0.7941, 0.7181], ["O", 0.3054, 0.2709, 0.8235], ["O", 0.744, 0.3731, 0.8803], ["O", 0.2869, 0.778, 0.6342], ["O", 0.0892, 0.9237, 0.6411], ["O", 0.866, 0.8908, 0.9731], ["O", 0.2968, 0.5359, 0.6756], ["Al", 0.1138, 0.4052, 0.9376], ["O", 0.2604, 0.244, 0.5183], ["O", 0.0757, 0.636, 0.7645], ["Al", 0.3234, 0.1677, 0.6946], ["O", 0.7484, 0.5236, 0.6457], ["O", 0.5923, 0.7545, 0.5485], ["O", 0.8491, 0.3444, 0.585], ["O", 0.356, 0.8656, 0.4733], ["O", 0.7095, 0.1722, 0.6367], ["O", 0.7873, 0.9624, 0.8933], ["O", 0.5833, 0.3665, 0.6092], ["O", 0.6776, 0.073, 0.9648], ["O", 0.4822, 0.1375, 0.6006], ["O", 0.8067, 0.683, 0.908], ["Al", 0.453, 0.2824, 0.6233], ["Al", 0.288, 0.9151, 0.8298], ["Ga", 0.2439, 0.5406, 0.8688], ["O", 0.9338, 0.0532, 0.8206], ["Ga", 0.7279, 0.1054, 0.9111], ["Ga", 0.064, 0.2688, 0.728], ["O", 0.2904, 0.774, 0.8058], ["O", 0.7205, 0.9664, 0.5184], ["O", 0.4856, 0.0369, 0.5128], ["O", 0.2296, 0.0064, 0.5645], ["Al", 0.0949, 0.4845, 0.7759], ["O", 0.139, 0.4177, 0.7271], ["Al", 0.708, 0.2733, 0.5935], ["O", 0.9293, 0.8195, 0.8603], ["O", 0.8625, 0.2012, 0.9114], ["O", 0.3796, 0.5319, 0.8334], ["Ga", 0.4457, 0.7576, 0.5754]]}, "definitions": "The barrier for holes is the channel's valence edge less the insulator's, and that for electrons is the insulator's conduction edge less the channel's. By our own rule, the glass's valence edge passes over one filled level for every 20 anions, which in oxides usually puts it 0.2 to 0.7 eV under the highest, and with nitrogen can put it further. Its conduction edge passes over up to as many empty levels that are spread over fewer than ten atoms.", "run_times": ["r²SCAN and HSE06 on the channel's crystal in our DFT code (8 atoms): 44 s on 16 vCPUs (Intel Xeon).", "melt, quench and vibrations of the glass with PET-MAD, 6 runs (125 atoms): 1,809 to 3,033 s each on 4 vCPUs (AMD EPYC, Intel Xeon).", "r²SCAN relaxation of the glass in our DFT code, 6 runs (125 atoms): 130 to 569 s each on 16 vCPUs (AMD EPYC).", "levels of the glass in our DFT code, once with HSE06 and twice with dielectric-dependent PBE0, 6 runs (125 atoms): 205 to 572 s each on 16 vCPUs (AMD EPYC, Intel Xeon).", "melt and quench of the insulator on the channel with PET-MAD, 10 runs (254 atoms): 967 to 1,960 s each on 16 vCPUs (AMD EPYC, Intel Xeon).", "r²SCAN relaxation of the stack in our DFT code, 10 runs (254 atoms): 199 to 619 s each on 16 vCPUs (AMD EPYC, Intel Xeon)."]}